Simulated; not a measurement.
{"formula": "Tl4Si5O12", "space_group": "C2/c", "property": "relaxed structure and formation energy", "method": {"name": "r²SCAN", "program": "our DFT code", "known_error": "On oxides and halides in our tests, it missed measured formation enthalpies by 0.07 eV per atom and volumes by 1% on average. Its competing phases and elements may have used any of our builds. Put on one zero, their energies agreed within 0.13 meV per atom in nine of ten, but about one magnetic run in fifty ended in another state."}, "notes": ["A learned potential took the relaxation's first steps, and DFT finished it. No distortion of lower symmetry was looked for, except any that an order of spins or orbitals brings, so the crystal may be unstable against one.", "The values with spin–orbit coupling rest on a further run, with no atom moved. All the others leave it out. In our tests on six compounds, our DFT code and VASP differed by 0.01 eV per atom on average in the coupling's effect on the formation energy.", "The hull is built from a list of measured and predicted phases of these elements, in the same method. Most of those were relaxed by a learned potential and then loosely by DFT, which in a few left the potential's cell as it was.", "Without spin–orbit coupling, which lowers free atoms of Tl, Pb, Bi and Po, the cohesive energy is too high.", "A label such as Tl1 counts that element's sites, in the structure's order.", "The formation energy is relative to hcp Tl, diamond Si and O₂ molecules.", "Our list of phases has no other structure of this formula, so none was compared.", "The gap in r²SCAN is typically 20 to 30% too narrow, by our tests.", "With spin–orbit coupling a gap in r²SCAN is usually too narrow, so it needn't be nearer the real one than the gap without."], "caution": "Some of these results are doubtful; see the notes after them.", "structure": {"cell": {"a": 9.233, "b": 11.665, "c": 13.212, "beta": 94.71}, "sites": [["Tl", "8f", 0.1018, 0.0297, 0.3771], ["Tl", "8f", 0.1683, 0.202, 0.6307], ["Si", "4e", 0, 0.4899, 0.25], ["Si", "8f", 0.0574, 0.3048, 0.0814], ["Si", "8f", 0.2261, 0.3926, 0.8974], ["O", "8f", 0.0512, 0.4127, 0.1588], ["O", "8f", 0.0936, 0.238, 0.4377], ["O", "8f", 0.1061, 0.3557, 0.9748], ["O", "8f", 0.1352, 0.4304, 0.7911], ["O", "8f", 0.1652, 0.0093, 0.0592], ["O", "8f", 0.1865, 0.2226, 0.1327]], "relaxed_in": "r²SCAN", "before_relaxation": {"source": "a measured one from the Crystallography Open Database", "space_group": "C2/c", "cell": {"a": 9.206, "b": 11.58, "c": 13.096, "beta": 94.53}, "sites": [["Tl", "8f", 0.1052, 0.0285, 0.3765], ["Tl", "8f", 0.1679, 0.2026, 0.6331], ["Si", "4e", 0, 0.4896, 0.25], ["Si", "8f", 0.0577, 0.3046, 0.0822], ["Si", "8f", 0.2258, 0.3928, 0.8981], ["O", "8f", 0.0531, 0.4126, 0.1585], ["O", "8f", 0.0935, 0.2384, 0.4364], ["O", "8f", 0.107, 0.3548, 0.9751], ["O", "8f", 0.1341, 0.4307, 0.7916], ["O", "8f", 0.167, 0.0088, 0.059], ["O", "8f", 0.1874, 0.2224, 0.1326]]}}, "values": {"formation_energy_eV_per_atom": -2.42, "energy_above_hull_meV_per_atom": 0, "cohesive_energy_eV_per_atom": 5.55, "band_gap_eV": 3.58, "gap_is_direct": true, "least_direct_gap_eV": 3.58, "density_g_per_cm3": 5.39, "volume_Å3_per_atom": 16.88, "magnetic_order": "none", "formation_energy_with_spin_orbit_eV_per_atom": -2.39, "band_gap_with_spin_orbit_eV": 3.44, "least_direct_gap_with_spin_orbit_eV": 3.44, "dimensions_of_bonding": 3, "is_polar": false, "nearest_neighbours_Å": {"Si–O": 1.6, "Tl–O": 2.47}, "neighbours": {"Tl1": "3 O (1 at 2.47, 1 at 2.56 and 1 at 2.68 Å) [TlO₃ trigonal pyramid]", "Tl2": "3 O (1 at 2.54, 1 at 2.62 and 1 at 2.64 Å) [distorted TlO₃ trigonal pyramid]", "Si1, Si2 and Si3": "4 O at 1.60 to 1.64 Å [SiO₄ tetrahedron, angles 104 to 114°]", "O1, O3, O4 and O6": "2 Si at 1.61 to 1.64 Å (138 to 159° apart)", "O2 and O5": "1 Si at 1.60 Å and 3 Tl at 2.47 to 2.68 Å"}, "shortest_distances_of_other_pairs_Å": {"Si–Si": 3.05, "Tl–Si": 3.56, "Tl–Tl": 3.67}, "lowest_mixture_of_other_formulas": [{"formula": "SiO2", "space_group": "P3_221", "share_of_atoms": 0.524, "formation_energy_eV_per_atom": -3.021, "structure_is_from": "the Materials Project"}, {"formula": "Tl6Si2O7", "space_group": "P-3", "share_of_atoms": 0.476, "formation_energy_eV_per_atom": -1.714, "structure_is_from": "the Materials Project"}], "energy_above_that_mixture_meV_per_atom": -21}, "measured": ["Measured at an unlisted temperature: a = 9.206 Å, b = 11.580 Å, c = 13.096 Å and β = 94.53° (Kahlenberg et al., Inorganic Chemistry, 2013; COD 4335608). The relaxed volume is 1.9% larger. In the measured cell, the relaxed fractional coordinates put every atom within 0.04 Å of its measured place.", "Measured: volume 16.57 Å³/atom (293 K, diffraction)."], "notes_on_the_results": {"notes": ["Through its 3 O, each Tl shares edges with 2 Tl, and corners with 2 Tl (Tl–O–Tl 87 to 96°) and 3 Si. Through its 4 O, Si1 shares corners with 4 Si (Si–O–Si 141 to 159°). Through their 4 O, Si2 and Si3 each share corners with 3 Tl and 3 Si (Si–O–Si 138 to 159°).", "The relaxed crystal is itself among the listed phases, one from the Materials Project, and the Materials Project or the COD lists a sample in its space group.", "No moments survive from a start with parallel spins.", "The band gap is direct, at Γ. The valence bands are as high at a point near k = (0, 0.35, 0), to within 0.01 eV. Here k is in the reciprocal axes of the conventional cell.", "Its band edges weren't searched for again with spin–orbit coupling, so its gap with that may be too wide."]}, "run_times": {"relaxation_and_ground_state": ["The learned potential PET-MAD, first guess at the structure, which DFT may not use (42 atoms): 10 s on 4 vCPUs (Intel Xeon).", "Our DFT code, r²SCAN single point, 2 runs (42 atoms): 40 s (18 k-points, spin-polarised) and 63 s (12 k-points) on 4 vCPUs.", "Our DFT code, r²SCAN single point (42 atoms, 75 k-points): 12 s on 16 vCPUs (AMD EPYC).", "Our DFT code, r²SCAN relaxation (42 atoms, 18 k-points, 4 steps): 20 s on 16 vCPUs (Intel Xeon).", "Our DFT code, r²SCAN single point with band energies (42 atoms, 18 k-points, bands at 53 k-points): 3.9 min on 4 vCPUs (AMD EPYC 7R43).", "Our DFT code, r²SCAN single point with band energies (42 atoms, 18 k-points, bands at 20 k-points): 14 s on 16 vCPUs (Intel Xeon).", "Our DFT code, r²SCAN+SOC single point with band energies (42 atoms, 12 k-points, bands at 9 k-points): 4 s on one H100 GPU.", "Together these used 35 vCPU-minutes and 4 s of an H100."]}}